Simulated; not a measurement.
{"material": "amorphous Al₆₄Y₃₆ oxide", "nominal_atomic_percent": {"Al": 25.6, "O": 60.0, "Y": 14.4}, "how_its_cells_were_made": "The learned potential PET-MAD-S 1.6 cooled 6 melts of about 100 atoms (starting temperature 3400 to 4100 K) at 76 to 91 K/ps, with its pressure corrected to DFT's, to 45% of their starting temperature, and then to 300 K in a few ps. VASP, in r²SCAN+rVV10 without spin, then relaxed each glass's atoms and volume at 0 K. Springs kept the hot anions from pairing. So fast a quench leaves more disorder than a real glass has, and the composition may really crystallise or unmix.", "cell": "Number 4 of 6. One cell's values scatter about the glass's.", "atoms_in_the_cell": {"Al": 25, "O": 60, "Y": 15}, "structure": {"method": "A learned potential's quench, last relaxed in r²SCAN+rVV10 by our DFT code.", "cubic_cell_side_angstrom": 10.754, "positions_angstrom": {"Al": [[4.61, 8.88, 3.35], [6.85, 9.3, 5.01], [10.25, 8.13, 4.88], [4.26, 0.56, 4.61], [5.82, 2.57, 5.45], [8.14, 7.69, 6.8], [0.94, 0.32, 4.92], [0.14, 7.88, 0.38], [4.27, 6.02, 8.65], [3.56, 4.44, 3.24], [3.56, 5.13, 0.55], [8.12, 7.02, 10.37], [7.18, 4.21, 3.03], [7.03, 9.21, 8.68], [0.64, 9.9, 8.69], [5.16, 7.93, 0.14], [3.79, 10.56, 1.44], [7.62, 2.63, 7.81], [1.34, 2.66, 2.48], [4.99, 2.6, 2.03], [1.5, 5.2, 9.51], [0.51, 7.71, 7.29], [0.18, 2.33, 7.4], [6.49, 5.14, 7.26], [3.09, 1.29, 7.05]], "O": [[3.61, 7.73, 4.2], [0.47, 6.3, 10.48], [2.91, 5.1, 4.68], [4.3, 1.79, 5.92], [3.08, 4.74, 8.74], [8.63, 5.41, 9.96], [7.0, 1.75, 6.46], [9.7, 6.84, 6.68], [8.03, 7.78, 8.76], [1.84, 8.79, 8.01], [10.19, 9.28, 7.45], [6.25, 8.18, 3.65], [2.37, 0.28, 0.62], [4.72, 3.83, 0.62], [7.72, 10.73, 4.54], [6.73, 6.68, 6.5], [0.63, 0.91, 8.81], [9.19, 7.71, 0.83], [8.2, 3.08, 4.01], [0.12, 9.67, 4.21], [8.31, 5.04, 1.87], [4.54, 8.91, 1.49], [2.03, 4.32, 0.24], [5.06, 9.78, 5.15], [0.41, 3.75, 9.12], [1.98, 2.57, 7.26], [7.65, 0.01, 9.14], [5.53, 9.1, 9.59], [6.5, 2.61, 9.12], [7.45, 5.62, 4.15], [3.98, 6.67, 7.03], [9.23, 1.99, 7.99], [5.32, 4.36, 3.34], [1.11, 8.26, 1.8], [0.56, 2.16, 0.95], [8.74, 2.87, 0.05], [0.11, 9.46, 10.3], [3.64, 10.44, 3.19], [4.0, 6.65, 10.34], [5.53, 4.22, 6.08], [7.96, 4.26, 7.28], [2.53, 0.06, 5.78], [6.74, 2.9, 1.83], [0.44, 4.13, 2.93], [5.87, 5.4, 8.85], [7.13, 9.28, 6.89], [5.49, 1.7, 3.79], [5.01, 1.02, 1.05], [9.2, 0.23, 1.54], [3.16, 2.86, 2.6], [3.67, 0.96, 8.65], [8.48, 8.34, 5.07], [3.26, 5.77, 2.14], [1.05, 6.14, 7.97], [1.12, 1.24, 3.46], [1.17, 7.69, 5.6], [10.19, 6.75, 3.73], [6.64, 7.08, 0.59], [10.74, 3.97, 6.37], [10.67, 1.14, 6.04]], "Y": [[1.73, 6.84, 3.33], [5.34, 6.15, 4.84], [10.18, 4.3, 0.74], [8.12, 7.15, 2.72], [3.19, 8.58, 6.27], [9.66, 4.62, 4.54], [2.08, 2.15, 10.03], [5.54, 0.8, 9.67], [7.83, 1.25, 2.85], [9.42, 1.01, 10.21], [9.75, 5.12, 8.11], [6.91, 4.14, 10.66], [2.21, 4.69, 6.66], [8.75, 0.23, 6.51], [0.54, 10.44, 1.89]]}}, "density": {"method": "The volume that VASP's r²SCAN+rVV10 gave after the learned potential's quench.", "known_error": "It was 4% from the measured density (root mean square) in 45 oxide glasses and dense films.", "g_per_cm3": 3.96}, "thermal_conductivity": {"method": "Calculated by the harmonic theory of Allen and Feldman, in r²SCAN+rVV10 without spin, by our plane-wave PAW DFT code. That relaxed the cell's atoms again at its volume, to 0.003 eV/Å, and found its force constants by perturbation theory, at 500 eV and Γ. They were interpolated to 4×4×4 wavevectors, with the long-ranged forces of the Born charges. A mode's diffusivity sums its couplings to the others by the heat flux, and we gave that sum's delta function a Gaussian's standard deviation of 1.3 meV, which is four spacings of the lower half of the modes. The modes have Bose–Einstein statistics, and the structure is frozen at every temperature. Anharmonicity, the long free paths of sound waves, any electrons' heat and a film's interfaces are left out.", "known_error": "It usually reads low, and it failed its check on films. For about 55 bulk oxide glasses at room temperature, it gave a median 0.8 of the measured value, and 0.65 to 1.1 for eight in ten. About a quarter of those were measured as diffusivities, which we multiplied by our own heat capacities. For 19 oxide and nitride films the median was 0.8 too, but that range was 0.5 to 1.6, and it predicted the changes between one laboratory's films no better than assuming none. In–Zn and In–Ga–Zn oxides read 0.45 to 0.75, and no oxide of Hf or Zr could be checked. Other temperatures are nearly unchecked, and the cold values can be much lower still, as Si₃N₄'s was at 100 K.", "at_300_k_w_per_m_k": 0.994, "along_x_y_and_z_at_300_k_w_per_m_k": [0.978, 1.02, 0.988], "by_temperature_w_per_m_k": {"100 K": 0.456, "150 K": 0.657, "200 K": 0.806, "250 K": 0.915, "300 K": 0.994, "400 K": 1.1, "500 K": 1.15, "600 K": 1.19}}, "dielectric_response": {"method": "Perturbation theory in r²SCAN+rVV10 by our DFT code, on a shifted 2×2×2 mesh, with the ions' part from the harmonic modes at Γ. One soft mode can dominate that part in a cell.", "known_error": "These weren't themselves checked against measurements. In 356 oxide cells both constants were a median 2% above those of a method in VASP, whose static constant erred by about 25% against measured oxides. That one was 1.6 to 1.8 times too high for five of nine films with much La or Zr, and only 0.4 to 0.6 of the four highest measured constants, those of Nb₂O₅, SrTa₂O₆, LaLuO₃ and a bismuth borate.", "electronic_dielectric_constant": 3.2, "static_dielectric_constant": 11.4, "mean_born_charges_e": {"Al": 2.71, "O": -2.03, "Y": 3.6}}, "run_times": ["r²SCAN+rVV10 relaxation, perturbation theory with a field and Allen–Feldman sums in our DFT code (100 atoms): 456 s on 16 vCPUs (AMD EPYC)."]}